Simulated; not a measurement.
{"formula": "PdClF3", "space_group": "P1", "property": "Bader charges", "method": {"name": "r²SCAN+rVV10, with Bader's analysis of the density", "program": "our DFT code", "known_error": "In our tests on over 100 crystals, our DFT code's and VASP's mean charges of an element differed by 0.01 e in the median, and by about 0.3 e at most, in perchlorates, where our DFT code's match a calculation with all the electrons."}, "notes": ["Sites are numbered by element in the order of the structure's list, and are given only where an element's atoms differ by 0.05 e or more.", "A Bader charge is not an oxidation state: in a salt it's usually smaller, and in an alloy it also counts how the atoms share the space.", "Our own script averages the atoms' charges, and gives any maximum of the density on a bond between two like atoms of a non-metal or metalloid to those atoms.", "Electrons between the atoms, as in an electride, count as an atom's unless the density has a maximum there.", "The remaining notes are on the crystal's structure and ground state.", "Without a U, r²SCAN+rVV10 can turn an insulating oxide or halide with moments into a metal.", "r²SCAN+rVV10 can give a metal moments that are too large, or that the real one lacks, and can choose the wrong order."], "caution": "The crystal's structure or ground state is in some doubt; see the notes after the results.", "values": {"mean_charges_e": {"Pd": 1.62, "Cl": 0.05, "F": -0.56}, "charges_of_unlike_sites_e": {"Pd1": 1.48, "Pd2": 1.53, "Pd3": 1.75, "Pd4": 1.74, "F1": -0.59, "F2": -0.61, "F3": -0.55, "F4": -0.55, "F5": -0.54, "F6": -0.55, "F7": -0.56, "F8": -0.56, "F9": -0.55, "F10": -0.54, "F11": -0.55, "F12": -0.54}, "mean_basin_volumes_Å3": {"Pd": 12.5, "Cl": 28.4, "F": 14.0}}, "structure": {"cell": {"a": 6.335, "b": 8.008, "c": 6.902, "alpha": 89.99, "beta": 95.68, "gamma": 90}, "sites": [["Pd", "1a", 0, 0, 0], ["Pd", "1a", 0.0007, 0.4996, 0.0022], ["Pd", "1a", 0.4993, 0.9996, 0.0007], ["Pd", "1a", 0.4999, 0.5, 0.0019], ["Cl", "1a", 0.5817, 0.7488, 0.4832], ["Cl", "1a", 0.5849, 0.2508, 0.4803], ["Cl", "1a", 0.8961, 0.7503, 0.5286], ["Cl", "1a", 0.8989, 0.2497, 0.5325], ["F", "1a", 0.0015, 0.7472, 0.9988], ["F", "1a", 0.0054, 0.2525, 0.0323], ["F", "1a", 0.2493, 0.494, 0.8144], ["F", "1a", 0.2502, 0.0052, 0.812], ["F", "1a", 0.2876, 0.5065, 0.1877], ["F", "1a", 0.2886, 0.9935, 0.1874], ["F", "1a", 0.4978, 0.7502, 0.9865], ["F", "1a", 0.4997, 0.2493, 0.0054], ["F", "1a", 0.7101, 0.0049, 0.8162], ["F", "1a", 0.7129, 0.4944, 0.8188], ["F", "1a", 0.7499, 0.9938, 0.186], ["F", "1a", 0.7515, 0.5062, 0.1866]], "relaxed_in": "r²SCAN+rVV10", "starting_structure": "a calculated one from the Alexandria database"}, "ground_state": {"method": "r²SCAN+rVV10", "program": "our DFT code", "energy_above_hull_meV_per_atom": 83, "magnetic_order": "antiferromagnetic"}, "notes_on_the_results": {"notes": ["The basins leave out 5% of the cell, where the density is under 0.001 electrons per bohr³.", "The remaining notes are on the crystal's structure and ground state.", "The crystal's structure is within 0.1 Å of space group Pm.", "The crystal's relaxation began in space group P1 with 10 atoms in the primitive cell, and didn't keep that symmetry.", "A non-collinear magnetic order, of which none was calculated, is likely to be lower."]}, "run_times": {"this_property": ["Our DFT code, r²SCAN+rVV10 single point with Bader charges (40 atoms, 126 k-points, spin-polarised): 26 min on 16 vCPUs (AMD EPYC)."]}}